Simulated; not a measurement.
{"formula": "Y8GeP3S4", "space_group": "R-3m", "property": "relaxed structure and formation energy", "method": {"name": "r²SCAN", "program": "dft", "known_error": "On compounds other than oxides and halides in our tests, it missed measured formation enthalpies by 0.06 eV per atom and volumes by 1.6% on average. Its competing phases and elements may have used any of our builds. Put on one zero, their energies agreed within 0.13 meV per atom in nine of ten, but about one magnetic run in fifty ended in another state."}, "notes": ["A learned potential took the relaxation's first steps, and DFT finished it. No distortion of lower symmetry was looked for, except any that an order of spins or orbitals brings, so the crystal may be unstable against one.", "The hull is built from a list of measured and predicted phases of these elements, in the same method. Most of those were relaxed by a learned potential and then loosely by DFT, which in a few left the potential's cell as it was.", "In our tests the cohesive energies of 22 transition metals missed by 0.4 eV per atom on average, and a compound carries its elements' errors in proportion.", "The states at the Fermi level are averaged over about 0.1 eV.", "A label such as Y1 counts that element's sites, in the structure's order.", "Our list of phases has no other structure of this formula, so none was compared."], "values": {"formation_energy_eV_per_atom": -2.038, "energy_above_hull_meV_per_atom": 7, "cohesive_energy_eV_per_atom": 5.71, "band_gap_eV": 0.0, "states_at_fermi_level_per_eV_per_atom": 0.29, "unenhanced_sommerfeld_coefficient_mJ_per_K2_per_mol_of_atoms": 0.67, "density_g_per_cm3": 4.65, "volume_Å3_per_atom": 22.45, "magnetic_order": "none", "dimensions_of_bonding": 3, "is_polar": false, "nearest_neighbours_Å": {"Y–P": 2.79, "Y–Ge": 2.8, "Y–S": 2.84}, "neighbours": {"Y1": "3 P at 2.79 Å and 3 S at 2.86 Å [YP₃S₃ octahedron]", "Y2": "2 P at 2.79 Å, 1 Ge at 2.80 Å and 3 S (1 at 2.84 and 2 at 2.85 Å)", "Ge": "6 Y at 2.80 Å [octahedron]", "P": "6 Y at 2.79 Å", "S1": "6 Y at 2.84 Å", "S2": "6 Y (4 at 2.85 and 2 at 2.86 Å)"}, "shortest_distances_of_other_pairs_Å": {"Y–Y": 3.9}, "lowest_mixture_of_other_formulas": [{"formula": "Y3GeS2", "space_group": "Immm", "share_of_atoms": 0.375, "formation_energy_eV_per_atom": -1.944, "structure_is_by_analogy": true}, {"formula": "Y3P2S", "space_group": "Immm", "share_of_atoms": 0.375, "formation_energy_eV_per_atom": -2.08, "structure_is_from": "OQMD"}, {"formula": "Y2PS", "space_group": "R-3m", "share_of_atoms": 0.25, "formation_energy_eV_per_atom": -2.142, "structure_is_from": "the Materials Project"}], "energy_above_that_mixture_meV_per_atom": 7}, "structure": {"cell": {"a": 7.982, "c": 19.531}, "sites": [["Y", "6c", 0, 0, 0.2531], ["Y", "18h", 0.166, 0.834, 0.5856], ["Ge", "3a", 0, 0, 0], ["P", "9e", 0.5, 0, 0], ["S", "3b", 0, 0, 0.5], ["S", "9d", 0.5, 0, 0.5]], "relaxed_in": "r²SCAN", "before_relaxation": {"source": "a calculated one from the Alexandria database", "space_group": "R-3m", "cell": {"a": 7.992, "c": 19.555}, "sites": [["Y", "6c", 0, 0, 0.2531], ["Y", "18h", 0.1657, 0.8343, 0.5854], ["Ge", "3a", 0, 0, 0], ["P", "9e", 0.5, 0, 0], ["S", "3b", 0, 0, 0.5], ["S", "9d", 0.5, 0, 0.5]]}}, "notes_on_the_results": {"notes": ["Through its 3 P and 3 S, Y1 shares edges with 12 Y, and corners with 6 Y (Y–P/S–Y 180°). Through its 2 P and 3 S, Y2 shares edges with 8 Y, and corners with 9 Y (Y–P/S–Y 89 to 180°). That count leaves out Ge.", "The formation energy is relative to hcp Y (ferromagnetic in r²SCAN, unlike the real metal; the moments lower that metal by about 40 meV per Y atom), diamond Ge, black P (measured enthalpies usually start from red P or else from white P, which lies higher) and orthorhombic S₈.", "No lower state came from starting with parallel spins."]}, "run_times": {"relaxation_and_ground_state": ["The learned potential PET-MAD, first guess at the structure, which DFT may not use (16 atoms): 16 s on 4 vCPUs (AMD EPYC).", "r²SCAN single point, 4 runs (16 atoms): from 10 s (98 k-points, light settings) to 16 s (98 k-points, spin-polarised, light settings) on 4 vCPUs (AMD EPYC), summing to 54 s.", "r²SCAN single point (16 atoms, 676 k-points): 12 s on 16 vCPUs (AMD EPYC).", "r²SCAN relaxation (16 atoms, 5×5×5 k-mesh, 4 steps): 10 s on 16 vCPUs (AMD EPYC).", "r²SCAN single point with band energies (16 atoms, 5×5×5 k-mesh, bands at 91 k-points): 12 s on 16 vCPUs (AMD EPYC).", "Together these used 14 vCPU-minutes."]}}